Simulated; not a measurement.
{"formula": "Zr12Co6Sb", "space_group": "Im-3", "property": "magnetic ground state among collinear orders", "method": {"name": "r²SCAN", "program": "dft", "known_error": "On metals with no moment on V to Ni or in an f shell in our tests, it told rightly whether a magnet has a net moment or is an antiferromagnet in 4 of 7, gave moments to 7 of 18 that have no magnetic order, and made weak magnets' moments several times too large. Its competing phases and elements may have used any of our builds. Put on one zero, their energies agreed within 0.13 meV per atom in nine of ten, but about one magnetic run in fifty ended in another state."}, "notes": ["The moments are spins alone, and a site's is that within a sphere whose radius is about 0.4 of its atom's shortest bond.", "The values with spin–orbit coupling rest on a further run, with no atom moved and the spins started along c. All the others leave it out.", "The polarisation is averaged over about 0.1 eV.", "r²SCAN puts the magnetic metals Cr, Fe and Co too low in energy beside many of their compounds, so one that has been made can seem unstable, most of all where that element is among its competing phases.", "This is the lowest state found from seven collinear starts."], "caution": "Some of these results are doubtful; see the notes after them.", "values": {"magnetic_order": "ferromagnetic", "kind_of_order_is_decided_in_this_method": false, "net_moment_μB_per_formula_unit": 1.51, "magnetisation_T": 0.048, "site_moments_μB": {"Zr": 0.05}, "spin_polarisation_at_fermi_level_percent": 1, "with_spin_orbit": {"net_spin_moment_μB_per_formula_unit": 1.5}, "without_it_on_the_same_k_points": {"net_spin_moment_μB_per_formula_unit": 1.5}}, "structure": {"cell": {"a": 9.012}, "sites": [["Zr", "24g", 0, 0.1851, 0.3043], ["Co", "12e", 0.1382, 0, 0.5], ["Sb", "2a", 0, 0, 0]], "relaxed_in": "r²SCAN", "starting_structure": "a calculated one from the Alexandria database"}, "ground_state": {"method": "r²SCAN", "program": "dft", "energy_above_hull_meV_per_atom": 135}, "notes_on_the_results": {"notes": ["Its moments are too faint for the states to be ranked, so the kind of order isn't decided.", "DFT often gives a metal weak moments that the real one lacks, so this one's may not be real."]}}